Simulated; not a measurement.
{"formula": "SrIn2Se4", "space_group": "Cccm", "property": "band gap", "method": {"name": "HSE06, without phonons or spin–orbit coupling, but for the values that name the coupling", "program": "dft", "known_error": "In our tests on 150 semiconductors to which it gave 1 to 4 eV, HSE06 missed the measured gap by 0.3 eV on average, and was up to about 1 eV too narrow in ionic ones."}, "notes": ["HSE06's band edges were sought on its k-mesh, at points where the ground state's bands lie at or near their edges, and where its own levels pointed to a narrower gap. So a place that symmetry doesn't fix is usually taken from those bands, and is only rough.", "Coordinates of k are in the reciprocal axes of the conventional cell."], "caution": "The crystal's structure or ground state is in some doubt; see the notes after the results.", "values": {"band_gap_eV": 2.64, "gap_type": "indirect", "valence_top_at": "near k = (0, 0, 0.39)", "conduction_bottom_at": "Γ", "least_direct_gap_eV": 2.74, "least_direct_gap_at": "Γ", "band_gap_with_spin_orbit_eV": 2.61}, "structure": {"cell": {"a": 6.765, "b": 10.898, "c": 11.023}, "sites": [["Sr", "4a", 0, 0, 0.25], ["In", "8l", 0.003, 0.2725, 0], ["Se", "8k", 0.25, 0.25, 0.1805], ["Se", "8l", 0.2209, 0.9293, 0]], "relaxed_in": "r²SCAN+rVV10", "starting_structure": "a calculated one from the Alexandria database"}, "ground_state": {"method": "r²SCAN+rVV10", "program": "dft", "energy_above_hull_meV_per_atom": 9, "band_gap_eV": 2.21, "magnetic_order": "none"}, "notes_on_the_results": {"notes": ["At their nearest, the two edges' k-points lie 0.22 Å⁻¹ apart.", "The gap with spin–orbit coupling is HSE06's, less the 0.03 eV that the coupling takes from the gap in r²SCAN on this structure.", "The remaining notes are on the crystal's structure and ground state.", "The crystal lies 9 meV per atom above another structure of this formula, one from the Materials Project in space group Fddd."]}, "run_times": {"this_property": ["HSE06 single point with band energies (14 atoms, 32 k-points, bands at 4 k-points): 33 s on 16 vCPUs (AMD EPYC).", "r²SCAN single point, 2 runs (14 atoms): 12 s (24 k-points) and 21 s (108 k-points) on 4 vCPUs (AMD EPYC).", "r²SCAN single point with band energies (14 atoms, 24 k-points, bands at 55 k-points): 15 s on 16 vCPUs (AMD EPYC).", "r²SCAN single point with band energies, 2 runs (14 atoms, 24 k-points): 13 s (bands at 7 k-points) and 21 s (bands at 22 k-points) on 4 vCPUs (AMD EPYC).", "r²SCAN+SOC single point with band energies (14 atoms, 24 k-points, with a search for the band edges over many further k-points): 22 s on 16 vCPUs (AMD EPYC).", "Together these used 23 vCPU-minutes.", "Of these, the runs added for a study of the band edges with spin–orbit coupling (methods run: r²SCAN, r²SCAN+SOC) used 14 vCPU-minutes.", "A calculation may also rest on runs that weren't added for it."]}}